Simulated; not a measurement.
{"step": "NH* + O* → OH* + N*", "face": "IrAl(110)", "about": "Part of a network of reactions for the thermal atomic layer deposition of IrAl on itself. The slab was cut from the crystal at rev-vdW-DF2's lattice (a = 3.006 Å), and is 6.5 Å thick, with its lowest 50% of atoms held and Al and Ir outermost. In rev-vdW-DF2 it had the lowest surface energy, by only 1 to 3%, of 8 endings of 5 low-index faces that aren't polar, each in its smallest cell, at chemical potentials midway between those of the film's equilibria with its two neighbouring solids. In rev-vdW-DF2's tests of this slab with Cl, CO and an adatom, a finer k-mesh than the energies' moved an energy of adsorption by up to 0.04 eV (2.2%), a wider cell (where the site was the same) by 0.02 eV (1.0%), and more held layers by 0.08 eV (4.1%), where the percentages are of those energies' mean size.", "method": "Plane-wave PAW DFT in our DFT code. rev-vdW-DF2 made the structures and vibrations, from starts that learned potentials proposed, and r²SCAN+rVV10, optB88-vdW and RPBE are single points on those structures. optB88-vdW is close kin to rev-vdW-DF2, so their agreement shows little, and RPBE has no dispersion, so it binds large fragments too weakly. A star marks what is adsorbed. Each fragment is alone in its cell on a clean face, where a film that grows is crowded and rough. Energies are electronic, with no zero-point energy unless they say so. The slab is Al32Ir32, with its lowest 32 atoms held, in a cell of 1.02 nm² by 22.5 Å, with a dipole correction. Its k-mesh is 2×2 shifted for structures and 3×3 for energies, which are extrapolated from a Gaussian smearing of 0.2 eV. Each energy had a search for lower electronic states. rev-vdW-DF2's also tested for a magnet, and the other methods have spin only where it found one. Wavenumbers are with the slab held still, so by the reduced mass the stretch of a bond to one of its atoms is too low, by up to about half where that atom is much the lighter. Reactants and products are each at their lowest found, and apart, from runs that aren't among those timed here. Atoms count as bonded within 1.22 times the sum of their covalent radii plus 0.1 Å, and hollows of different stacking aren't told apart.", "search": "The learned potential PET-MAD began 18 scans and 40 guesses with the bonds half made, and refined the lowest, which it also tried at 24 other places. Another learned potential climbed from 32 copies of the lowest tops. DFT tried 2 of the lowest paths, and a lower one may exist. Moves between sites and conformers are taken to be faster than the step. One calculator jumped between all these structures, which is the likely cause of any warning on its trajectory's energy.", "known_errors": ["Against 15 barriers of small molecules on Ru, Rh, Ir and NiAl, derived from measurements (three are those of functionals that match molecular beams, one of them RPBE), the mean absolute error was 0.41 eV (46% of the mean size) in rev-vdW-DF2, 0.50 (55%) in r²SCAN+rVV10, 0.35 (39%) in optB88-vdW and 0.16 (18%) in RPBE. On average rev-vdW-DF2 put the 7 from the gas 0.56 eV (77%) too low, the 5 splittings on the surface 0.29 eV (31%) too low and the 3 recombinations 0.28 eV (22%) too high. In rev-vdW-DF2, 29 differences between them of over 0.2 eV (0.87 on average) were 58% off, and 86% had the right sign. So rev-vdW-DF2 missed our pass mark (0.2 eV and 25%, with differences under 50% off and 85% right in sign). RPBE met it. Trends between faces are barely tested. No measured case had a halogen, a precursor or a large ligand, or was on Mo or a silicide.", "A random 162 steps were searched again on PET-MAD alone, about three times as hard and from another seed. In rev-vdW-DF2 its top was over 0.1 eV lower (about 14% of a typical barrier) in 24, and that much higher in 11. Only 10 of the lower ones were converged saddles that lead to the products, and those were at most 0.5 eV lower.", "As a test of the program alone, VASP made r²SCAN+rVV10 single points on the same structures for 1099 steps of smaller fragments without spin. Its barriers differed from our DFT code's by a mean 0.004 eV (0.6% of their mean size), and by at most 0.03."], "outcome": "The top is a saddle that was converged on DFT's forces, with a negative curvature along its mode. DFT relaxations from its two sides gave the structures before and after it. Those could stop at 0.05 eV/Å, so either may be a shelf and no true minimum.", "top_above_the_reactants_eV": {"rev-vdW-DF2": 1.58, "r²SCAN+rVV10": 1.74, "optB88-vdW": 1.7, "RPBE": 1.57, "range": "0.17 eV, 10% of their mean size (0.16 eV without RPBE)"}, "reaction_energy_eV": {"rev-vdW-DF2": 0.81, "r²SCAN+rVV10": 0.78, "optB88-vdW": 0.85, "RPBE": 0.86, "range": "0.08 eV, 10% of their mean size (0.07 eV without RPBE)", "signs": "agree"}, "rates": {"about": "By transition-state theory, at kT/h over the highest in free energy of the top and the two sides, with no tunnelling, diffusion or count of equivalent paths. Where two fragments meet, a constant is per site, and is to be multiplied by both coverages. The adsorbate's atoms vibrate harmonically on a rigid slab, with imaginary modes and those under 50 cm⁻¹ raised to that, which understates the entropy of what is loosely bound.", "°C": [200, 300, 400], "forward": {"rev-vdW-DF2_zero_point_change_to_the_top_eV": -0.13, "rev-vdW-DF2_prefactor_over_the_top_at_300_°C_per_s": "7.1e+12", "log10_rate_constant_per_s": {"rev-vdW-DF2": [-2.7, 0.0, 2.0], "r²SCAN+rVV10": [-4.4, -1.4, 0.8], "optB88-vdW": [-3.9, -1.0, 1.1], "RPBE": [-2.6, 0.1, 2.1], "range": [1.8, 1.5, 1.3], "range_without_RPBE": [1.7, 1.4, 1.2]}}, "backward": {"rev-vdW-DF2_zero_point_change_to_the_top_eV": -0.1, "rev-vdW-DF2_prefactor_over_the_top_at_300_°C_per_s": "2.4e+12", "log10_rate_constant_per_s": {"rev-vdW-DF2": [5.1, 6.4, 7.3], "r²SCAN+rVV10": [3.1, 4.7, 5.8], "optB88-vdW": [4.4, 5.8, 6.8], "RPBE": [5.8, 6.9, 7.7], "range": [2.7, 2.2, 1.9], "range_without_RPBE": [2.0, 1.7, 1.5]}}}, "in_rev-vdW-DF2": {"apart": {"NH*": "N to 2 Al and 1 Ir", "O*": "O to 2 Al and 1 Ir", "N*": "N to 2 Al and 2 Ir", "OH*": "O to 2 Al and 1 Ir"}, "along_the_path": {"before": {"eV_against_the_top_on_the_structures_mesh": -1.51, "parting_N1–H2_Å": 1.02, "forming_H2–O3_Å": 2.84, "bonded": "N to 1 Al and 2 Ir; O to 2 Al and 1 Ir"}, "top": {"eV_against_the_top_on_the_structures_mesh": 0.0, "parting_N1–H2_Å": 1.44, "forming_H2–O3_Å": 1.18, "bonded": "N to 1 Al and 2 Ir; O to 2 Al and 1 Ir"}, "after": {"eV_against_the_top_on_the_structures_mesh": -0.35, "parting_N1–H2_Å": 2.88, "forming_H2–O3_Å": 0.98, "bonded": "N to 1 Al and 2 Ir; O to 2 Al"}}, "at_the_top": {"bonds_to_the_slab_Å": {"N1–Al(s)": [1.85], "N1–Ir(s)": [2.08, 2.09], "O3–Al(s)": [1.87, 2.2], "O3–Ir(s)": [2.2]}, "own_bonds_Å": {"H2–O3": 1.18}, "bader_charge_e": -2.14, "bader_charges_e": {"N1": -1.33, "H2": 0.54, "O3": -1.35}, "work_function_eV": {"clean": 5.22, "with_it": 5.21}, "d_band_centre_of_the_bonded_atoms_when_clean_eV": -1.69, "largest_move_of_a_slab_atom_Å": 0.43, "wavenumbers_cm-1": "1306i 256 362 398 459 473 687 1208 1523", "structure_Å": "N1 0.00 0.00 1.03; H2 0.62 -1.15 1.63; O3 1.08 -2.19 1.31; Al(s) -1.37 1.00 0.30; Ir(s) 1.50 0.72 -0.22; Ir(s) -0.29 -1.59 -0.29; Al(s) 2.48 -1.75 0.15; Al(s) 0.66 -4.01 0.15"}}, "run_times": ["a search for a fragment's poses with the learned potential PET-MAD (66 atoms): 52 s on 16 vCPUs (AMD EPYC).", "a search for a step's saddles with the learned potential PET-MAD (67 atoms): 211 s on 16 vCPUs (AMD EPYC).", "rev-vdW-DF2 search for a saddle and its ends in our DFT code, with the learned potential PET-MAD choosing the steps (67 atoms): 855 s on 16 vCPUs (Intel Xeon).", "rev-vdW-DF2 relaxation of a slab in our DFT code (64 atoms): 18 s on 16 vCPUs (AMD EPYC).", "rev-vdW-DF2 single point on a slab in our DFT code, with a search for lower electronic states, 3 runs (64 to 67 atoms): 18 to 1,375 s each on 16 vCPUs (AMD EPYC, Intel Xeon).", "r²SCAN+rVV10 single point on a slab in our DFT code, with a search for lower electronic states, 2 runs (64 to 67 atoms): 67 to 113 s each on 16 vCPUs (AMD EPYC).", "optB88-vdW single point on a slab in our DFT code, with a search for lower electronic states, 2 runs (64 to 67 atoms): 24 to 40 s each on 16 vCPUs (AMD EPYC, Intel Xeon).", "RPBE single point on a slab in our DFT code, with a search for lower electronic states, 2 runs (64 to 67 atoms): 18 to 31 s each on 16 vCPUs (AMD EPYC, Intel Xeon).", "searches for saddles and their ends with a learned potential, and not DFT (67 atoms): 5 s on one shared H100.", "rev-vdW-DF2 force constants of an adsorbate by finite differences in our DFT code (67 atoms): 414 s on 16 vCPUs (Intel Xeon)."]}